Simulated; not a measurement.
{"material": "amorphous Y₄₃Hf₂₄Zr₂₃Al₁₀ oxide", "family": "amorphous high-κ oxides", "design": {"base": "Y", "second": "Al", "second_percent": 10, "third": "Hf", "third_percent": 24, "fourth": "Zr", "fourth_percent": 23, "nitrogen": 0}, "nominal_atomic_percent": {"Al": 3.66, "Hf": 8.78, "O": 63.44, "Y": 15.72, "Zr": 8.41}, "method": "One cell of this glass, which learned potentials quenched from the melt and DFT then relaxed. One cell's values scatter about the glass's. Springs kept the hot anions from pairing. So fast a quench leaves more disorder than a real glass has, and the composition may really crystallise or unmix. VASP then calculated the cells in r²SCAN+rVV10 at one k-point, without spin. A cell counts as relaxed if no force is over 0.15 eV/Å. A learned potential proposes how the ions follow a strain or a field, and directions in which it slides are pinned. That can leave one cell's modulus a fifth too high. The moduli are Voigt's averages, an upper bound. Neighbours are counted within 1.32 times the cation's usual distance to its three nearest anions, and their means are over the cations. The mean bond length averages each kind of bond's median. The formation energy is from the elements' crystals and molecules, whose runs had their own cutoff and k-meshes, with no correction. The electrons' responses are plain r²SCAN's. The spectrum is of independent electrons on a finer mesh, with the empty bands raised by HSE06's shift. Tauc's line is fitted where α is 30,000 to 200,000 per cm, and no gap is given where it ends well below the cells' lowest transitions. The index is at 633 nm, from ε∞ in a finite field, with that spectrum's dispersion.", "check_against_measurements": {"summary": "Against measurements on dense films and bulk glasses of oxides and oxynitrides, this method's mean error, and its root-mean-square error in a change, were: density 1% low and 5% (45 cases); Young's modulus 18% low and 21% (29 cases); index 1% high and 3% (34 cases); dielectric constant κ 3% low and 37% (76 cases); Tauc gap 13% low and 23% (31 cases, and 1 with no value). Over amorphous materials of all sorts, they were 1% high and 2% for 50 bond lengths, and 1% high and 13% for 53 coordination numbers. No formation energy or thermal conductivity was compared.", "properties": {"density": {"bar": "met", "least_change_taken_as_resolved": "12%"}, "Young's modulus": {"bar": "missed, with an error in a change of 21% (23% among films), against a bar of 11% and 64% for predicting no change", "least_change_taken_as_resolved": "26%"}, "refractive index": {"bar": "missed, with an error in a change of 4.1% among films, against a bar of 3.5% and 19% for predicting no change", "least_change_taken_as_resolved": "7%"}, "dielectric constant κ": {"bar": "missed, with an error in a change of 37% (45% among films), against a bar of 15% and 90% for predicting no change", "least_change_taken_as_resolved": "57%"}, "Tauc gap": {"bar": "missed, with an error in a change of 23%, against a bar of 9% and 39% for predicting no change", "least_change_taken_as_resolved": "26%"}, "mean bond length": {"bar": "missed, with an error in a change of 2.7% among films, against a bar of 2% and 22% for predicting no change", "least_change_taken_as_resolved": "4%"}, "mean coordination number": {"bar": "missed, with an error in a change of 13% (15% among films), against a bar of 10% and 69% for predicting no change", "least_change_taken_as_resolved": "17%"}}}, "atoms_in_the_cell": {"Al": 4, "Hf": 9, "O": 64, "Y": 16, "Zr": 8}, "density_g_per_cm3": 6.046, "youngs_modulus_gpa": 108.414, "mean_coordination": 5.973, "mean_bond_length_angstrom": 2.169, "formation_energy_ev_per_atom": -3.69, "static_dielectric_constant": 19.938, "refractive_index": 2.017, "tauc_gap_ev": 5.223, "bulk_modulus_gpa": 109.49, "shear_modulus_gpa": 40.605, "electronic_dielectric_constant": 3.951, "hse06_gap_between_levels_at_gamma_ev": 5.08, "failures": [], "structure_from_the_learned_potential": {"cubic_cell_side_angstrom": 11.067, "positions_angstrom": {"Al": [[2.502, 2.01, 2.865], [2.119, 6.698, 5.446], [4.384, 8.002, 3.866], [10.96, 3.66, 3.973]], "Hf": [[6.197, 9.712, 6.192], [2.009, 8.247, 8.263], [2.601, 5.349, 2.765], [4.253, 5.802, 8.763], [1.609, 5.935, 10.551], [8.523, 0.381, 9.58], [5.266, 3.827, 2.688], [5.307, 6.955, 0.764], [5.993, 8.632, 9.223]], "O": [[4.758, 8.701, 10.99], [9.917, 2.243, 4.359], [10.682, 0.313, 6.139], [4.23, 0.749, 10.28], [3.497, 3.883, 1.598], [5.412, 10.133, 7.986], [4.052, 7.829, 8.519], [2.185, 5.954, 8.532], [8.172, 2.773, 6.338], [2.422, 9.981, 7.334], [8.26, 8.069, 9.49], [10.687, 1.417, 1.79], [4.77, 2.074, 6.934], [6.773, 0.504, 5.806], [5.918, 2.556, 1.086], [1.307, 9.798, 1.143], [4.157, 4.771, 4.079], [10.177, 1.572, 9.589], [9.689, 4.314, 2.916], [7.001, 1.911, 9.614], [1.811, 0.727, 3.828], [6.254, 5.107, 1.287], [10.405, 4.619, 5.391], [3.594, 5.903, 10.773], [6.986, 3.168, 3.646], [8.045, 6.085, 3.839], [9.823, 9.397, 2.575], [1.93, 5.048, 6.076], [7.38, 5.286, 6.263], [0.586, 9.255, 4.503], [6.924, 10.184, 10.234], [1.395, 6.508, 3.885], [2.144, 1.796, 6.656], [10.387, 5.926, 9.045], [1.555, 6.331, 1.412], [10.091, 7.198, 0.781], [7.864, 4.309, 9.04], [8.21, 0.464, 3.566], [0.004, 3.48, 7.811], [4.905, 3.825, 9.635], [8.262, 9.23, 5.56], [4.728, 4.794, 7.137], [1.118, 3.969, 10.61], [5.679, 10.802, 1.847], [0.001, 9.1, 8.386], [1.773, 1.237, 9.311], [3.391, 9.237, 3.078], [4.199, 2.179, 3.557], [4.236, 6.802, 2.493], [8.601, 3.967, 0.49], [1.571, 3.53, 3.428], [6.012, 8.197, 4.556], [4.695, 10.455, 5.111], [6.671, 7.867, 7.289], [9.739, 10.113, 10.715], [8.074, 0.813, 0.684], [7.065, 7.707, 1.377], [1.037, 7.411, 6.66], [8.59, 0.064, 7.678], [6.04, 6.466, 9.782], [3.427, 7.79, 5.327], [9.468, 6.914, 6.579], [2.509, 1.322, 1.222], [1.286, 7.898, 10.134]], "Y": [[3.71, 0.57, 8.055], [8.547, 5.939, 1.705], [10.076, 3.777, 9.849], [3.077, 2.773, 10.741], [8.055, 9.775, 1.562], [8.758, 2.286, 2.168], [6.383, 3.268, 7.564], [0.546, 8.152, 2.411], [10.782, 0.103, 3.566], [8.098, 6.312, 8.282], [10.371, 9.021, 6.34], [2.546, 10.122, 5.038], [3.463, 3.457, 5.829], [5.877, 0.759, 3.824], [3.435, 10.143, 1.172], [0.479, 0.471, 0.119]], "Zr": [[8.695, 0.942, 5.737], [8.406, 4.221, 4.856], [6.009, 0.746, 0.106], [0.539, 1.533, 7.686], [7.636, 7.249, 5.384], [0.157, 5.435, 7.085], [10.176, 8.256, 10.058], [6.682, 3.871, 10.669]]}}, "structure_relaxed_by_dft": {"cubic_cell_side_angstrom": 11.033, "positions_angstrom": {"Al": [[2.499, 2.013, 2.855], [2.112, 6.677, 5.432], [4.384, 7.987, 3.852], [10.934, 3.642, 3.964]], "Hf": [[6.189, 9.701, 6.192], [2.014, 8.228, 8.239], [2.603, 5.335, 2.773], [4.224, 5.775, 8.732], [1.554, 5.939, 10.526], [8.492, 0.368, 9.548], [5.259, 3.818, 2.676], [5.266, 6.918, 0.748], [5.98, 8.603, 9.203]], "O": [[4.73, 8.674, 10.954], [9.894, 2.221, 4.326], [10.665, 0.301, 6.103], [4.2, 0.734, 10.242], [3.478, 3.869, 1.608], [5.409, 10.117, 7.989], [4.045, 7.803, 8.486], [2.158, 5.933, 8.513], [8.17, 2.758, 6.318], [2.407, 9.964, 7.319], [8.232, 8.045, 9.475], [10.645, 1.42, 1.755], [4.771, 2.06, 6.876], [6.756, 0.526, 5.792], [5.868, 2.553, 1.067], [1.266, 9.797, 1.193], [4.17, 4.785, 4.064], [10.144, 1.562, 9.536], [9.665, 4.305, 2.91], [6.971, 1.898, 9.57], [1.797, 0.726, 3.802], [6.224, 5.091, 1.283], [10.378, 4.594, 5.38], [3.572, 5.869, 10.733], [6.96, 3.14, 3.64], [7.993, 6.059, 3.826], [9.759, 9.296, 2.555], [1.938, 5.033, 6.068], [7.364, 5.274, 6.258], [0.579, 9.212, 4.478], [6.909, 10.146, 10.224], [1.363, 6.463, 3.888], [2.134, 1.804, 6.63], [10.38, 5.924, 9.042], [1.633, 6.366, 1.409], [10.137, 7.081, 0.733], [7.858, 4.284, 9.009], [8.184, 0.434, 3.536], [11.032, 3.476, 7.797], [4.877, 3.804, 9.582], [8.243, 9.206, 5.547], [4.72, 4.775, 7.103], [1.097, 3.959, 10.613], [5.644, 10.77, 1.846], [0.003, 9.082, 8.376], [1.771, 1.248, 9.28], [3.392, 9.225, 3.077], [4.181, 2.184, 3.559], [4.233, 6.793, 2.491], [8.558, 3.952, 0.496], [1.578, 3.514, 3.437], [6.003, 8.206, 4.538], [4.665, 10.444, 5.139], [6.649, 7.851, 7.274], [9.707, 10.089, 10.689], [8.035, 0.824, 0.67], [7.044, 7.676, 1.332], [1.039, 7.397, 6.642], [8.567, 0.03, 7.643], [6.023, 6.422, 9.748], [3.424, 7.759, 5.304], [9.448, 6.891, 6.568], [2.502, 1.323, 1.215], [1.322, 7.922, 10.119]], "Y": [[3.704, 0.581, 8.018], [8.522, 5.93, 1.699], [10.041, 3.76, 9.835], [3.067, 2.787, 10.71], [7.985, 9.751, 1.577], [8.722, 2.283, 2.155], [6.371, 3.252, 7.53], [0.55, 8.105, 2.416], [10.75, 0.067, 3.502], [8.077, 6.293, 8.261], [10.338, 9.001, 6.334], [2.524, 10.105, 5.028], [3.458, 3.438, 5.785], [5.849, 0.76, 3.825], [3.409, 10.121, 1.17], [0.492, 0.48, 0.094]], "Zr": [[8.683, 0.925, 5.696], [8.387, 4.204, 4.839], [5.976, 0.74, 0.102], [0.525, 1.523, 7.66], [7.604, 7.226, 5.375], [0.166, 5.416, 7.075], [10.155, 8.236, 10.036], [6.655, 3.866, 10.623]]}}, "run_times": ["melt and quench on the learned potential PET-MAD-S 1.6 (with VASP's single points, to correct its pressure), 6 runs (98 to 101 atoms): 7,860 to 15,168 s each on 4 vCPUs (AMD EPYC).", "r²SCAN+rVV10 relaxation in VASP, 6 runs (98 to 101 atoms): 376 to 578 s each on 16 vCPUs (AMD EPYC).", "r²SCAN response to a field in VASP, 4 runs (98 to 101 atoms): 1,088 to 2,977 s each on 16 vCPUs (AMD EPYC, Intel Xeon).", "r²SCAN+rVV10 force constants in VASP, 4 runs (98 to 101 atoms): 642 to 728 s each on 16 vCPUs (AMD EPYC, Intel Xeon).", "r²SCAN+rVV10 elastic constants in VASP, 6 runs (98 to 101 atoms): 696 to 1,882 s each on 16 vCPUs (AMD EPYC, Intel Xeon).", "HSE06 levels in VASP, 4 runs (98 to 101 atoms): 213 to 429 s each on 16 vCPUs (AMD EPYC, Intel Xeon).", "r²SCAN optical spectrum in VASP, 4 runs (98 to 101 atoms): 636 to 1,090 s each on 16 vCPUs (AMD EPYC, Intel Xeon)."]}